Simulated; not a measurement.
{"formula": "Sc4AsTe3", "space_group": "Cmmm", "property": "Raman spectrum", "method": {"name": "harmonic modes at Γ, from force constants by perturbation theory in r²SCAN", "program": "The DFT code, with our own scripts for the modes and their symmetries", "known_error": "In our tests on 8 metals, half of 23 measured Raman lines were met within 2.1%, but three were 13 to 15% off."}, "notes": ["Only a few kinds of bond are examined in naming a mode's motion, so it may also stretch others.", "The lines' areas aren't calculated.", "The k-points can move a metal's low modes far: in our tests a denser mesh raised one by half in one metal, and made a large imaginary one real in another.", "The values leave out spin–orbit coupling."], "caution": "Some of these results are doubtful; see the notes after them.", "structure": {"cell": {"a": 8.269, "b": 11.612, "c": 4.052}, "sites": [["Sc", "4g", 0.2818, 0, 0], ["Sc", "4j", 0, 0.2705, 0.5], ["As", "2c", 0.5, 0, 0.5], ["Te", "2d", 0, 0, 0.5], ["Te", "4e", 0.25, 0.25, 0]], "relaxed_in": "r²SCAN", "starting_structure": "a calculated one from the Alexandria database"}, "values": {"lines_allowed_by_symmetry": 6, "strongest_line_cm-1": null, "strongest_line_percent_of_area": null, "strongest_line_efficiency_1e-9_per_cm_per_sr": null, "total_efficiency_1e-9_per_cm_per_sr": null, "lines": [{"frequency_cm-1": 162, "symmetry": "B2g", "kinetic_energy_and_motion": "Sc 100%; stretches Sc–As"}, {"frequency_cm-1": 171, "symmetry": "Ag", "kinetic_energy_and_motion": "Sc 100%; stretches Sc–As"}, {"frequency_cm-1": 175, "symmetry": "B1g", "kinetic_energy_and_motion": "Sc 100%"}, {"frequency_cm-1": 181, "symmetry": "B3g", "kinetic_energy_and_motion": "Sc 100%"}, {"frequency_cm-1": 196, "symmetry": "B1g", "kinetic_energy_and_motion": "Sc 100%"}, {"frequency_cm-1": 209, "symmetry": "Ag", "kinetic_energy_and_motion": "Sc 100%; stretches Sc–As"}], "optical_modes_by_where_symmetry_allows_them": {"Raman": "2Ag + 2B1g + B2g + B3g", "infrared": "4B1u + 5B2u + 5B3u", "neither Raman nor infrared": "Au"}}, "ground_state": {"method": "r²SCAN", "program": "dft", "energy_above_hull_meV_per_atom": 49, "magnetic_order": "none"}, "notes_on_the_results": {"notes": ["In r²SCAN the crystal has no gap, so any laser would be in resonance.", "A separate calculation of its harmonic spectrum, by frozen waves, found no imaginary mode at its own wavevectors."]}, "run_times": {"this_property": ["r²SCAN DFPT Γ-point phonons with their ground state (8 atoms, 432 k-points): 8.5 min on 16 vCPUs (AMD EPYC)."]}}